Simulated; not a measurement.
{"material": "amorphous SiO₂/largely crystalline HfO₂ with an oxide layer of 50% Ba and 50% In", "family": "dipole layers between amorphous silica and largely crystalline hafnia", "design": {"dopant": "In", "codopant": "Ba", "share": 50}, "added_cations_1e14_per_cm2": {"Ba": 3.63, "In": 3.63}, "method": "Learned potentials made this structure. NEP89 quenched the two films, and PET-MAD relaxed them, and then, with every mass set to 25 u, melted the middle of the stack at 5000 K, held it at 3200 K for 4.5 ps, cooled it to 1400 K in 9 ps and then to 100 K, and relaxed it. r²SCAN at 500 eV (PAW, Γ point, dipole correction) then relaxed it for up to 12 steps, towards 0.12 eV/Å. Atoms tagged 0 stayed where the potentials put them, and those tagged 2 moved as one body. The undoped stacks' and crystalline oxides' values were calculated beforehand in the DFT code, with the same PAW files. A threshold shift is the vacuum step of a blank, which is the same stack with a layer of HfO₂, less this stack's.", "check_against_measurements": "This method missed its check: for six elements, differences between mean shifts were 0.32 V off, where 0.25 was allowed and predicting no change gives 0.44. That supports a large change's direction, and not its size. The other quantities are unchecked. No measured shift was compared for Ba. No measured shift was compared for In.", "limits": "There is no silicon channel, gate metal or fixed charge, and the layer was put at the interface by hand. The potentials have no explicit long-range electrostatics. PET-MAD's energies favour large dipoles more than r²SCAN's do, so it probably exaggerates differences between layers. The slab's free faces can set its gap. The melt's height is fixed by an assumed volume for each oxide, which the added thickness mostly repeats.", "note": "This is one small glass. Its step scatters from glass to glass by 0.6 to 1.2 V, depending on the layer, so only the mean of many is a prediction. A state's shares are as the DFT code divides it among the atoms, and another division would give other shares.", "zero_of_the_shifts": "The blank only adds HfO₂ to HfO₂, which should shift nothing, yet its vacuum step lies 0.26 ± 0.05 V from that of the stack with no layer, for an unknown cause. So the zero of these shifts is unsure by about that much, and those from the blank were mostly more negative than the measured ones.", "threshold_shift_of_all_cells_V": {"mean": -0.942, "standard_error": 0.076, "cells": 127, "mean_from_the_stack_with_no_layer": -0.672}, "r2SCAN": {"vacuum_step_hafnia_less_silica_eV": 0.669, "slab_gap_eV": 3.347, "highest_filled_state_shares": {"O": 0.96, "Si": 0.0, "Hf": 0.03, "In": 0.01, "Ba": 0.0}, "lowest_empty_state_shares": {"O": 0.63, "Si": 0.08, "Hf": 0.02, "In": 0.21, "Ba": 0.06}, "threshold_shift_V": -2.17, "largest_force_left_eV_per_angstrom": 0.103, "dopants": {"Ba": {"effective_coordination_number": 5.62, "oxygen_bond_angstrom": 2.706, "share_of_its_oxygens_on_Si": 0.68, "share_of_its_oxygens_on_Hf": 0.4}, "In": {"effective_coordination_number": 4.36, "oxygen_bond_angstrom": 2.073, "share_of_its_oxygens_on_Si": 0.56, "share_of_its_oxygens_on_Hf": 0.44}}, "Si_O_Si_bridges": 42, "oxygens_on_one_Si": 13, "O_O_bonds": 0}, "structure_from_the_learned_potentials": {"cell_angstrom": [10.5, 10.5, 29.0], "elements": "O Si O O O O Si O O O Si O O O Si O O Si O Si O Si O O O Si O Si Si O Si Si O O O O Si O O O O O Si O O O O O Si Si Si Si O O O O O O O O Si O O Si Si Si O O Si O Si O O Hf O Hf Hf Hf Hf O Hf O Hf Hf O O Hf O Hf O Hf O Hf O O Hf O O O Hf O Hf O O O O O O O O O O Hf O O O O O O O O O O O Hf Hf Hf O Hf O O Hf O O O O Hf O Hf O Hf O O O In Ba Ba O O In Ba Ba O O O O O O O In In O", "tags": "010100001001101001000101011101000010001111011110110101011011111010010011112211221221121212112222111112212221122121222111122212211112121112222121111111111111111111", "positions_angstrom": [[2.121, 7.28, 5.125], [6.466, 8.42, 9.839], [10.264, 1.556, 7.86], [7.754, 3.573, 11.058], [2.691, 8.242, 7.614], [8.355, 8.876, 6.68], [4.831, 10.38, 6.009], [0.05, 10.174, 5.899], [4.275, 0.276, 12.359], [6.27, 8.581, 8.247], [0.687, 0.964, 6.636], [2.448, 7.682, 12.274], [1.294, 2.434, 9.873], [10.127, 7.461, 5.496], [2.319, 6.807, 10.894], [0.096, 8.623, 7.912], [5.405, 4.219, 6.275], [4.891, 5.961, 9.999], [1.073, 3.748, 7.465], [0.381, 2.865, 8.619], [3.674, 9.359, 5.43], [9.179, 4.247, 10.728], [3.021, 3.514, 5.602], [8.056, 8.367, 10.224], [0.8, 4.905, 5.141], [2.438, 6.919, 13.791], [3.075, 7.726, 15.032], [5.832, 3.323, 14.155], [0.868, 6.426, 5.709], [0.886, 7.307, 19.99], [1.425, 3.586, 5.89], [3.498, 0.993, 8.231], [4.831, 1.484, 5.535], [4.603, 10.494, 7.601], [5.708, 9.654, 10.554], [6.742, 6.724, 6.518], [9.913, 8.779, 6.45], [4.023, 2.496, 7.833], [3.557, 0.711, 9.819], [2.451, 3.086, 12.284], [8.179, 0.917, 11.54], [7.612, 7.265, 12.639], [6.857, 8.356, 6.762], [4.636, 4.82, 11.1], [3.614, 6.95, 9.925], [9.66, 3.746, 9.245], [6.062, 6.982, 10.437], [1.055, 6.288, 7.327], [3.492, 4.462, 12.308], [8.644, 7.328, 11.42], [1.317, 7.613, 8.217], [6.001, 8.922, 16.638], [0.813, 2.128, 5.486], [7.32, 9.892, 16.847], [2.126, 0.716, 7.379], [5.422, 2.524, 15.51], [0.884, 1.168, 12.109], [6.137, 9.443, 5.766], [6.842, 2.324, 13.246], [9.052, 5.853, 10.83], [4.811, 0.5, 10.872], [10.313, 3.642, 11.764], [4.561, 3.517, 13.201], [5.452, 5.758, 6.888], [7.179, 2.157, 11.63], [3.242, 7.932, 6.097], [4.287, 6.706, 6.281], [5.804, 1.783, 10.802], [4.372, 2.923, 6.29], [5.309, 5.519, 8.495], [1.094, 2.651, 11.511], [9.954, 8.208, 11.775], [8.834, 8.768, 14.622], [7.904, 5.877, 18.284], [2.601, 3.354, 21.854], [4.352, 4.768, 22.34], [0.722, 5.846, 18.46], [9.637, 3.161, 19.66], [4.351, 10.015, 22.353], [6.106, 5.88, 22.059], [5.958, 8.274, 19.86], [9.6, 3.35, 21.858], [0.851, 4.766, 22.34], [2.888, 7.917, 19.781], [6.063, 7.803, 17.817], [2.601, 0.628, 22.057], [9.665, 8.368, 19.834], [4.35, 8.641, 23.825], [0.722, 0.451, 18.448], [7.847, 3.393, 23.812], [4.292, 1.558, 16.935], [3.283, 5.535, 13.593], [9.602, 2.099, 23.442], [2.6, 8.602, 21.87], [4.348, 3.396, 23.811], [0.852, 10.014, 22.353], [9.487, 1.714, 18.092], [5.963, 1.662, 18.328], [2.597, 0.496, 17.749], [2.562, 9.486, 16.162], [0.684, 4.559, 20.174], [7.853, 4.766, 22.343], [0.851, 6.2, 23.871], [7.588, 9.847, 20.174], [4.352, 0.957, 23.87], [6.098, 3.356, 21.856], [6.099, 8.603, 21.87], [1.049, 2.213, 19.474], [7.901, 4.586, 20.151], [0.852, 0.956, 23.872], [0.854, 3.394, 23.81], [8.264, 6.403, 16.271], [2.602, 7.347, 23.449], [4.459, 4.05, 20.286], [7.857, 6.2, 23.873], [9.601, 0.623, 22.062], [6.103, 0.628, 22.059], [1.622, 9.736, 14.192], [9.521, 4.574, 18.14], [1.332, 5.347, 16.685], [0.765, 9.886, 20.159], [9.603, 5.878, 22.055], [9.599, 8.599, 21.868], [4.351, 6.201, 23.869], [6.236, 3.381, 19.611], [7.85, 10.013, 22.355], [6.102, 2.104, 23.44], [9.745, 7.228, 18.076], [2.616, 3.654, 19.627], [7.878, 2.1, 20.01], [2.655, 5.572, 19.005], [2.602, 2.104, 23.439], [4.346, 9.506, 20.145], [2.6, 5.88, 22.055], [3.484, 3.095, 17.901], [2.723, 8.162, 17.833], [7.788, 0.644, 18.621], [7.852, 0.955, 23.875], [9.603, 7.346, 23.449], [0.852, 8.641, 23.825], [6.103, 7.349, 23.451], [6.326, 4.697, 18.092], [7.847, 8.64, 23.826], [9.382, 9.765, 18.43], [0.105, 8.564, 13.666], [4.0, 5.727, 16.803], [10.113, 4.632, 15.266], [3.161, 0.937, 15.312], [2.185, 5.268, 11.322], [9.251, 8.667, 16.6], [6.813, 10.082, 13.561], [10.011, 10.286, 10.273], [7.849, 7.258, 19.792], [0.628, 9.701, 16.672], [4.728, 9.912, 16.673], [0.843, 6.643, 14.051], [5.999, 8.181, 15.192], [1.215, 7.411, 9.817], [6.641, 4.679, 14.491], [2.586, 0.873, 13.363], [7.202, 6.64, 14.541], [4.577, 6.923, 20.052]]}, "structure_after_r2SCAN": {"cell_angstrom": [10.5, 10.5, 29.0], "elements": "O Si O O O O Si O O O Si O O O Si O O Si O Si O Si O O O Si O Si Si O Si Si O O O O Si O O O O O Si O O O O O Si Si Si Si O O O O O O O O Si O O Si Si Si O O Si O Si O O Hf O Hf Hf Hf Hf O Hf O Hf Hf O O Hf O Hf O Hf O Hf O O Hf O O O Hf O Hf O O O O O O O O O O Hf O O O O O O O O O O O Hf Hf Hf O Hf O O Hf O O O O Hf O Hf O Hf O O O In Ba Ba O O In Ba Ba O O O O O O O In In O", "tags": "010100001001101001000101011101000010001111011110110101011011111010010011112211221221121212112222111112212221122121222111122212211112121112222121111111111111111111", "positions_angstrom": [[2.121, 7.28, 5.125], [6.497, 8.43, 9.838], [10.264, 1.556, 7.86], [7.746, 3.624, 10.994], [2.691, 8.242, 7.614], [8.355, 8.876, 6.68], [4.831, 10.38, 6.009], [0.05, 10.174, 5.899], [4.337, 0.29, 12.334], [6.27, 8.581, 8.247], [0.687, 0.964, 6.636], [2.491, 7.638, 12.248], [1.279, 2.415, 9.871], [10.127, 7.461, 5.496], [2.34, 6.784, 10.871], [0.096, 8.623, 7.912], [5.405, 4.219, 6.275], [4.912, 5.972, 9.999], [1.073, 3.748, 7.465], [0.381, 2.865, 8.619], [3.674, 9.359, 5.43], [9.186, 4.27, 10.683], [3.021, 3.514, 5.602], [8.094, 8.373, 10.184], [0.8, 4.905, 5.141], [2.476, 6.88, 13.768], [3.16, 7.676, 14.98], [5.846, 3.309, 14.09], [0.868, 6.426, 5.709], [0.984, 7.26, 19.89], [1.425, 3.586, 5.89], [3.498, 0.993, 8.231], [4.831, 1.484, 5.535], [4.603, 10.494, 7.601], [5.753, 9.68, 10.521], [6.742, 6.724, 6.518], [9.913, 8.779, 6.45], [4.023, 2.496, 7.833], [3.565, 0.702, 9.812], [2.439, 3.079, 12.259], [8.204, 0.968, 11.441], [7.677, 7.238, 12.575], [6.857, 8.356, 6.762], [4.659, 4.818, 11.083], [3.632, 6.95, 9.903], [9.662, 3.753, 9.207], [6.077, 6.997, 10.429], [1.055, 6.288, 7.327], [3.506, 4.434, 12.277], [8.707, 7.34, 11.37], [1.317, 7.613, 8.217], [6.094, 8.896, 16.545], [0.813, 2.128, 5.486], [7.407, 9.876, 16.729], [2.126, 0.716, 7.379], [5.505, 2.458, 15.423], [0.86, 1.184, 12.132], [6.137, 9.443, 5.766], [6.892, 2.365, 13.17], [9.107, 5.878, 10.741], [4.848, 0.515, 10.846], [10.303, 3.658, 11.73], [4.559, 3.44, 13.135], [5.452, 5.758, 6.888], [7.192, 2.194, 11.558], [3.242, 7.932, 6.097], [4.287, 6.706, 6.281], [5.818, 1.813, 10.73], [4.372, 2.923, 6.29], [5.309, 5.519, 8.495], [1.074, 2.652, 11.508], [10.017, 8.211, 11.726], [8.904, 8.778, 14.536], [8.017, 5.817, 18.189], [2.716, 3.275, 21.749], [4.466, 4.689, 22.235], [0.834, 5.81, 18.362], [9.746, 3.117, 19.557], [4.466, 9.936, 22.248], [6.22, 5.801, 21.955], [6.075, 8.211, 19.762], [9.715, 3.271, 21.753], [0.966, 4.686, 22.235], [3.012, 7.816, 19.7], [6.188, 7.765, 17.703], [2.716, 0.549, 21.952], [9.768, 8.33, 19.731], [4.465, 8.562, 23.72], [0.825, 0.415, 18.362], [7.962, 3.314, 23.708], [4.376, 1.521, 16.883], [3.286, 5.481, 13.554], [9.717, 2.02, 23.337], [2.715, 8.523, 21.765], [4.462, 3.317, 23.706], [0.967, 9.935, 22.248], [9.585, 1.679, 17.991], [6.058, 1.627, 18.243], [2.701, 0.444, 17.681], [2.661, 9.44, 16.093], [0.789, 4.507, 20.065], [7.968, 4.687, 22.238], [0.966, 6.121, 23.766], [7.714, 9.778, 20.066], [4.467, 0.878, 23.765], [6.213, 3.277, 21.751], [6.214, 8.524, 21.765], [1.156, 2.17, 19.368], [8.022, 4.525, 20.027], [0.967, 0.877, 23.767], [0.969, 3.315, 23.706], [8.383, 6.333, 16.152], [2.716, 7.268, 23.344], [4.571, 3.989, 20.17], [7.972, 6.121, 23.768], [9.716, 0.544, 21.957], [6.218, 0.549, 21.954], [1.752, 9.711, 14.097], [9.645, 4.533, 18.021], [1.464, 5.289, 16.603], [0.851, 9.841, 20.055], [9.717, 5.799, 21.95], [9.714, 8.52, 21.764], [4.466, 6.122, 23.764], [6.346, 3.326, 19.512], [7.965, 9.934, 22.25], [6.216, 2.025, 23.336], [9.853, 7.188, 17.962], [2.722, 3.613, 19.533], [7.99, 2.043, 19.918], [2.762, 5.547, 18.939], [2.717, 2.025, 23.334], [4.456, 9.42, 20.033], [2.715, 5.801, 21.95], [3.552, 3.071, 17.791], [2.827, 8.109, 17.755], [7.892, 0.61, 18.538], [7.966, 0.876, 23.77], [9.718, 7.267, 23.344], [0.966, 8.562, 23.72], [6.218, 7.27, 23.346], [6.445, 4.639, 17.981], [7.962, 8.561, 23.722], [9.481, 9.733, 18.316], [0.192, 8.577, 13.619], [4.134, 5.682, 16.751], [10.208, 4.56, 15.242], [3.207, 0.942, 15.269], [2.207, 5.235, 11.259], [9.337, 8.632, 16.51], [6.875, 10.142, 13.587], [10.047, 10.301, 10.276], [7.966, 7.193, 19.684], [0.727, 9.65, 16.564], [4.817, 9.878, 16.575], [0.877, 6.641, 14.023], [6.076, 8.164, 15.094], [1.232, 7.4, 9.806], [6.549, 4.716, 14.426], [2.648, 0.902, 13.326], [7.276, 6.624, 14.47], [4.727, 6.84, 19.928]]}, "run_times": ["melt and quench of 2 cells with the learned potential PET-MAD, 64 runs (162 atoms): 2,210 to 11,181 s each on 4 vCPUs (AMD EPYC, Intel Xeon).", "r²SCAN relaxation, 127 runs (162 atoms): 112 to 1,257 s each on 16 vCPUs (AMD EPYC, Intel Xeon).", "HSE06 single point, 4 runs (162 atoms): 539 to 985 s each on 16 vCPUs (AMD EPYC, Intel Xeon)."]}